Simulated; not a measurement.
{"formula": "Sr5V3O12Br", "space_group": "P6_3/m", "property": "orbital make-up of the electronic states", "method": {"name": "r²SCAN, with Löwdin's projections of the states", "program": "our DFT code", "known_error": "In our tests on 61 crystals, our DFT code and VASP agreed within 0.05 eV on a centre and 1 point on a share nine times in ten, but another choice of orbitals often changes a share by 10 to 60% of itself, and typically moves a centre by 0.1 eV, or by 0.3 for an early metal's d and 0.7 for a metal's p."}, "notes": ["Our DFT code projects the states on free atoms' orbitals, made orthogonal by Löwdin's method, and our own script averages over energy, so counts and shares are approximate.", "A shell's centre is the mean energy of the middle 80% of its filled states, over all its element's atoms, and its marks are the means around their 10% and 90% points. Its count includes its share of the bonds, so a formally empty shell has one too.", "What a shell has below the lowest energy that is counted, as in the 2s bands of N, O and F, is left out, so its count can be short.", "Energies are from the valence-band top, and states are counted down to −12 eV. A shell may have gaps between its marks, so its centre is a mean and needn't be a level. Weight in a distant band can pull a mark far out, and the centre too.", "The shares of the highest filled and the lowest empty state are means over any states that are degenerate with them. Those within 0.3 eV can differ, since a flatter band nearby can outweigh that state.", "The rest of the states lies in shells that aren't named, such as most elements' outer s, or in no orbital, as between the atoms. Most metals' empty p shells aren't projected on, so their neighbours' counts and shares take in part of that weight.", "The empty d shell of Sr is projected on for the shares, and not for the counts.", "The d shell of Sr is wide enough to take in part of the neighbours' states, so its weight in the filled states can be too high.", "These states are calculated without spin–orbit coupling, which would split Br 4p.", "The remaining notes are on the crystal's structure and ground state.", "In our tests on thirteen oxides of pentavalent V, the gap in r²SCAN was from 13% narrower than the measured one to 30% wider, and more often wider."], "structure": {"cell": {"a": 10.353, "c": 7.271}, "sites": [["Sr", "4f", "1/3", "2/3", 0.0035], ["Sr", "6h", 0.2611, 0.005, 0.25], ["V", "6h", 0.4103, 0.3744, 0.25], ["O", "6h", 0.1531, 0.6598, 0.25], ["O", "6h", 0.532, 0.1343, 0.25], ["O", "12i", 0.0964, 0.3568, 0.5627], ["Br", "2b", 0, 0, 0]], "relaxed_in": "r²SCAN", "starting_structure": "a calculated one from the Materials Project"}, "values": {"filled_shells": {"V 3d": {"electrons_per_atom": 3.0, "centre_eV": -2.74, "lower_mark_eV": -3.2, "upper_mark_eV": -2.1}, "O 2p": {"electrons_per_atom": 5.0, "centre_eV": -1.64, "lower_mark_eV": -3.0, "upper_mark_eV": -0.4}, "Br 4p": {"electrons_per_atom": 5.7, "centre_eV": -1.18, "lower_mark_eV": -2.4, "upper_mark_eV": -0.2}}, "shares_within_0.3_eV_of_the_valence_band_top_percent": {"O 2p": 78, "Br 4p": 19, "Sr 4d": 2, "V 3d": 1, "the rest": 1}, "shares_within_0.3_eV_of_the_conduction_band_bottom_percent": {"V 3d": 69, "O 2p": 24, "Sr 4d": 4, "the rest": 3}, "shares_of_the_highest_filled_state_percent": {"Br 4p": 60, "O 2p": 36, "Sr 4d": 2, "the rest": 1}, "shares_of_the_lowest_empty_state_percent": {"V 3d": 71, "O 2p": 19, "Sr 4d": 5, "the rest": 5}}, "ground_state": {"method": "r²SCAN", "program": "our DFT code", "energy_above_hull_meV_per_atom": 0, "magnetic_order": "none"}, "run_times": {"this_property": ["Our DFT code, r²SCAN single point with density of states, 2 runs (42 atoms, 36 k-points, 392-point k-mesh for the density of states): 65 to 76 s each on 16 vCPUs (AMD EPYC).", "Of these, the runs added for the analysis of the shells (methods run: r²SCAN) used 20 vCPU-minutes.", "Of these, the runs added for the analysis of the band edges (methods run: r²SCAN) used 17 vCPU-minutes.", "A calculation may also rest on runs that weren't added for it."]}}